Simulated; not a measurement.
{"formula": "K2Cd2PuTe4", "space_group": "C2/m", "property": "orbital make-up of the electronic states", "method": {"name": "r²SCAN+rVV10, with Löwdin's projections of the states", "program": "our DFT code", "known_error": "In our tests on 61 crystals, our DFT code and VASP agreed within 0.05 eV on a centre and 1 point on a share nine times in ten, but another choice of orbitals often changes a share by 10 to 60% of itself, and typically moves a centre by 0.1 eV, or by 0.3 for an early metal's d and 0.7 for a metal's p."}, "notes": ["Our DFT code projects the states on free atoms' orbitals, made orthogonal by Löwdin's method, and our own script averages over energy, so counts and shares are approximate.", "A shell's centre is the mean energy of the middle 80% of its filled states, over all its element's atoms, and its marks are the means around their 10% and 90% points. Its count includes its share of the bonds, so a formally empty shell has one too.", "In our tests against measurement (in arXiv:1505.05245 and arXiv:2007.11150), r²SCAN put the d states of Zn and Cd 1.6 to 3.2 eV too high.", "Energies are from the Fermi level, and states are counted down to −12 eV, or −17 for K 3p, Cd 4d, Pu 6d, Te 5s and Te 5p. A shell may have gaps between its marks, so its centre is a mean and needn't be a level. Weight in a distant band can pull a mark far out, and the centre too.", "In reality the 5f states of Pu are much changed by spin–orbit coupling and by correlation, which are left out, so their figures are only a rough guide.", "Densities of states are of both spins, and are converged to about 5%, except beside narrow peaks and in dips. Those at the Fermi level are averaged over about 0.1 eV, so beside a steep edge they take in its tail.", "The empty d shell of K isn't projected on, though those of Ca, Sr and Ba are. So the other atoms' figures take in part of that weight, and can read up to about a fifth higher than they would beside one of those three.", "The rest of the states lies in shells that aren't named, such as most elements' outer s, or in no orbital, as between the atoms. Most metals' empty p shells aren't projected on, so their neighbours' counts and shares take in part of that weight.", "The d shell of Pu is wide enough to take in part of the neighbours' states, so its weight in the filled states and at the Fermi level can be too high.", "These states are calculated without spin–orbit coupling, which would split Te 5p.", "The remaining notes are on the crystal's structure and ground state.", "A partly filled 5f shell has several states in r²SCAN, and a calculation can end in one that is up to 0.1 eV per atom above the lowest, with another gap and another ranking of the magnetic orders. In our tests, r²SCAN's volumes for metals with moments on plutonium ran from 6% too small to 10% too large.", "The ground state's moments on plutonium are the spins alone, without the orbital moments that spin–orbit coupling brings. The real moments on plutonium, and their order, may be quite different, and in many such metals they vanish.", "DFT can miss strong correlation in the 5f bands of plutonium, so the real states at the Fermi level may be quite different.", "r²SCAN+rVV10 can give a metal moments that are too large, or that the real one lacks, and can choose the wrong order."], "caution": "The crystal's structure or ground state is in some doubt; see the notes after the results.", "structure": {"cell": {"a": 16.705, "b": 4.604, "c": 8.494, "beta": 109.05}, "sites": [["K", "4i", 0.125, 0, 0.559], ["Cd", "4i", 0.332, 0, 0.014], ["Pu", "2a", 0, 0, 0], ["Te", "4i", 0.2093, 0, 0.2011], ["Te", "4i", 0.4923, 0, 0.2566]], "relaxed_in": "r²SCAN+rVV10", "starting_structure": "a calculated one from the Alexandria database"}, "values": {"filled_shells": {"K 3p": {"electrons_per_atom": 6.0, "centre_eV": -15.91, "lower_mark_eV": -16.0, "upper_mark_eV": -15.9}, "Cd 4d": {"electrons_per_atom": 10.0, "centre_eV": -10.32, "lower_mark_eV": -10.7, "upper_mark_eV": -10.1}, "Pu 6d": {"electrons_per_atom": 1.9, "centre_eV": null, "lower_mark_eV": null, "upper_mark_eV": -2.7}, "Pu 5f": {"electrons_per_atom": 5.8, "centre_eV": -0.6, "lower_mark_eV": -1.5, "upper_mark_eV": -0.1}, "Te 5s": {"electrons_per_atom": 1.8, "centre_eV": -12.26, "lower_mark_eV": -12.9, "upper_mark_eV": -9.6}, "Te 5p": {"electrons_per_atom": 4.9, "centre_eV": -3.63, "lower_mark_eV": -5.5, "upper_mark_eV": -2.5}}, "states_at_the_fermi_level_per_eV_per_atom": 0.29, "mean_states_per_eV_per_atom_in_ranges_from_the_fermi_level": {"−1.5 to 0 eV": 0.44, "−0.3 to 0 eV": 0.88, "0 to 0.3 eV": 0.18, "0 to 1.5 eV": 0.59}, "shares_at_the_fermi_level_percent": {"Pu 5f": 76, "Te 5p": 6, "Pu 6d": 2, "Te 5s": 1, "the rest": 14}, "states_at_the_fermi_level_per_eV_per_atom_of_its_element": {"Cd 4d": 0.001, "Pu 6d": 0.061, "Pu 5f": 2.01, "Te 5s": 0.007, "Te 5p": 0.042}}, "ground_state": {"method": "r²SCAN+rVV10", "program": "our DFT code", "energy_above_hull_meV_per_atom": 67, "magnetic_order": "antiferromagnetic", "kind_of_order_is_decided_in_this_method": false}, "notes_on_the_results": {"notes": ["Part of Pu 6d lies far down, among the s bands, which pull its lower mark down to −12.3 eV, and can pull its centre too, which comes out at −5.12 eV, so neither is given as a value.", "Within 1.5 eV of the Fermi level the density of states, per eV and atom and averaged over about 0.1 eV, is highest (1.32) at −0.80 eV. It stays above half of that from −0.88 to −0.73 eV. Unaveraged, it is under 0.002, as in a gap or a very light band, from about −1.91 to −1.26 eV.", "The remaining notes are on the crystal's structure and ground state.", "The magnetic order is undecided, since the lowest states are too close to rank with confidence.", "Spin–orbit coupling takes the ground state's density of states at the Fermi level from 0.29 to 0.23 per eV per atom."]}, "run_times": {"this_property": ["Our DFT code, r²SCAN+rVV10 single point with density of states (18 atoms, 8×8×8 k-mesh, 15×15×15 k-mesh for the density of states, spin-polarised): 20 min on 16 vCPUs (Intel Xeon)."]}}